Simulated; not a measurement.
{"material": "amorphous Ga₀.₉Ba₀.₁O₁.₄₅ on 4H-SiC", "family": "amorphous insulators on GaN and silicon carbide", "design": {"channel": "4H-SiC", "host": "Ga", "guest": "Ba", "share": 0.1, "nitrogen": 0}, "what": "one cell of amorphous Ga₀.₉Ba₀.₁O₁.₄₅", "formula": "Ba5Ga44O71", "method": "Quenched from the melt with the learned potential PET-MAD, which also gave the vibrations, and relaxed with its cell in r²SCAN (our DFT code). The gap with vibrations is from one snapshot, so its difference from the gap at rest is noisy. A gap is at Γ. It passes over one filled level for every 20 anions, and up to as many empty ones that are spread over fewer than ten atoms. The optical permittivity is from r²SCAN in VASP.", "check_against_measurements": {"summary": "Barriers for holes were compared with 18 photoemission values from three groups, mostly of simple oxides on GaN. A change of insulator within one group's values was 0.63 eV off, against 1.03 eV for predicting no change, but among the metal oxides alone it was hardly better than predicting no change. Barriers for electrons failed the same check (1.6 eV off, no better than no change), and oxynitrides, the interface's own dipole and the other properties are unchecked.", "properties": {"barrier for holes": {"bar": "missed, with an error in a change of 0.63 eV, where 0.5 was allowed and predicting no change gives 1.03", "least_change_taken_as_resolved": "0.65 eV"}}, "failed": {"barrier for electrons": "an error in a change of 1.63 eV, against a bar of 0.50 and 1.60 for predicting no change"}}, "known_limit": "Against 12 measured cases on GaN and SiC, ten of this method's conduction edges were within about 0.8 eV, as often high as low. MgO's was about 3 eV too low, and that of an oxide of Al and Ti 1.5 eV too high. So a change in the barrier for electrons between insulators was no better than predicting none.", "caveats": ["By our own rule, a cell is partly crystallised if its cations' strongest Bragg peak is over half a perfect crystal's. Glassy ones have 0.15 to 0.4 of it, and some lie between.", "The hybrid's gaps of these glasses can miss those of real films by about 2 eV either way. Silica's is 9.9 eV against a measured 8.9 (Afanas'ev and Stesmans, 2000), and MgO's barriers on GaN are 2.3 eV for holes and 0.1 for electrons, against a measured 1.2 and 2.8 (Supardan and colleagues, 2019)."], "quench_ps": 14.7, "partly_crystallised": false, "density_g_cm3": 4.86, "optical_permittivity_zz": 3.252, "gap_ev": {"r2scan": 2.77, "hse06": 3.905, "dielectric_dependent_pbe0": 5.212, "dielectric_dependent_pbe0_with_vibrations": 5.081}, "cations": {"Ba": {"anions_around": 6.2, "median_bond_angstrom": 2.669}, "Ga": {"anions_around": 4.227, "median_bond_angstrom": 1.866}}, "largest_force_left_ev_angstrom": 0.051, "structure_from_learned_potential": {"lattice_angstrom": [[11.887, 0.0, 0.0], [0.0, 11.887, 0.0], [0.0, 0.0, 11.887]], "sites_fractional": [["Ga", 0.1481, 0.0392, 0.3728], ["Ga", 0.3428, 0.9292, 0.4602], ["Ga", 0.334, 0.6558, 0.8956], ["Ba", 0.1344, 0.861, 0.8751], ["Ga", 0.6503, 0.6412, 0.7077], ["O", 0.9497, 0.6758, 0.3704], ["O", 0.9268, 0.3781, 0.737], ["O", 0.9658, 0.6274, 0.6562], ["O", 0.0712, 0.2558, 0.1648], ["Ga", 0.0894, 0.5631, 0.0157], ["O", 0.8973, 0.1354, 0.5914], ["Ga", 0.0783, 0.9157, 0.5696], ["O", 0.1653, 0.4416, 0.0811], ["O", 0.0032, 0.4415, 0.3181], ["Ga", 0.1054, 0.3925, 0.2194], ["Ga", 0.4487, 0.7401, 0.6534], ["O", 0.9132, 0.823, 0.8388], ["Ga", 0.9965, 0.6973, 0.5105], ["O", 0.7511, 0.3137, 0.2723], ["Ga", 0.9739, 0.1563, 0.2265], ["O", 0.752, 0.9847, 0.7385], ["O", 0.7927, 0.3624, 0.9544], ["O", 0.5299, 0.8827, 0.6637], ["O", 0.8885, 0.1556, 0.8614], ["O", 0.0735, 0.2964, 0.912], ["O", 0.8053, 0.3771, 0.522], ["Ga", 0.2558, 0.5396, 0.6684], ["O", 0.4066, 0.5191, 0.932], ["Ga", 0.7796, 0.3951, 0.6718], ["O", 0.3946, 0.7896, 0.9487], ["O", 0.606, 0.4263, 0.0838], ["O", 0.4198, 0.5505, 0.1879], ["Ga", 0.871, 0.0405, 0.4733], ["O", 0.8674, 0.1291, 0.3414], ["O", 0.0937, 0.9774, 0.7068], ["O", 0.2213, 0.9107, 0.0746], ["O", 0.5532, 0.6359, 0.5774], ["O", 0.521, 0.6842, 0.7871], ["Ga", 0.2117, 0.3038, 0.0161], ["Ga", 0.682, 0.9028, 0.6224], ["O", 0.7897, 0.5539, 0.2036], ["O", 0.636, 0.1848, 0.396], ["Ga", 0.4513, 0.4564, 0.0717], ["Ga", 0.9187, 0.3089, 0.8849], ["Ga", 0.1617, 0.3053, 0.7832], ["Ga", 0.9304, 0.566, 0.2637], ["Ba", 0.1091, 0.7955, 0.2375], ["Ba", 0.6177, 0.8931, 0.3226], ["Ga", 0.5009, 0.6881, 0.1815], ["O", 0.5782, 0.344, 0.58], ["O", 0.7335, 0.2528, 0.7272], ["O", 0.413, 0.5063, 0.4421], ["O", 0.1974, 0.5622, 0.5327], ["Ga", 0.8864, 0.7604, 0.7041], ["O", 0.5111, 0.1218, 0.7007], ["O", 0.2504, 0.1575, 0.0587], ["Ga", 0.0007, 0.5161, 0.7593], ["Ga", 0.8905, 0.076, 0.9979], ["O", 0.7635, 0.986, 0.9882], ["O", 0.2456, 0.3934, 0.2977], ["O", 0.4345, 0.8234, 0.1955], ["O", 0.5717, 0.6828, 0.3201], ["Ga", 0.6885, 0.3275, 0.4355], ["Ga", 0.3264, 0.5229, 0.3105], ["O", 0.0096, 0.6195, 0.1362], ["Ga", 0.5545, 0.7736, 0.9218], ["Ga", 0.7727, 0.8915, 0.8671], ["O", 0.3224, 0.9916, 0.7793], ["O", 0.9811, 0.5404, 0.9067], ["O", 0.7364, 0.5228, 0.7449], ["O", 0.2312, 0.0052, 0.5384], ["Ga", 0.3724, 0.8911, 0.0749], ["O", 0.3893, 0.2573, 0.4662], ["Ga", 0.2514, 0.6909, 0.4696], ["O", 0.8569, 0.1583, 0.1235], ["Ga", 0.4095, 0.1725, 0.1024], ["Ga", 0.1485, 0.0465, 0.0898], ["O", 0.4501, 0.0261, 0.0705], ["Ga", 0.8249, 0.123, 0.723], ["Ga", 0.7386, 0.1619, 0.2451], ["O", 0.3676, 0.7824, 0.5215], ["O", 0.9418, 0.8305, 0.58], ["Ga", 0.4351, 0.3854, 0.5407], ["O", 0.4736, 0.0034, 0.4393], ["Ga", 0.4765, 0.993, 0.774], ["Ba", 0.0185, 0.3109, 0.5138], ["O", 0.1922, 0.6574, 0.9532], ["Ga", 0.5812, 0.2508, 0.7094], ["O", 0.3111, 0.6698, 0.7355], ["Ga", 0.6098, 0.038, 0.0313], ["O", 0.1431, 0.4565, 0.7352], ["O", 0.2879, 0.3142, 0.8725], ["O", 0.1297, 0.7812, 0.4977], ["O", 0.2552, 0.6554, 0.321], ["Ga", 0.4883, 0.1488, 0.3982], ["O", 0.3731, 0.4326, 0.6789], ["O", 0.5518, 0.3451, 0.8367], ["Ga", 0.5538, 0.5829, 0.4307], ["O", 0.6212, 0.4558, 0.3684], ["O", 0.1748, 0.2105, 0.6687], ["O", 0.0725, 0.0336, 0.2275], ["O", 0.3753, 0.3247, 0.0766], ["Ga", 0.6475, 0.317, 0.9679], ["O", 0.5757, 0.1909, 0.0148], ["O", 0.2517, 0.9319, 0.3358], ["Ba", 0.7834, 0.5913, 0.9897], ["O", 0.0178, 0.989, 0.4456], ["O", 0.6515, 0.0507, 0.1866], ["Ga", 0.2895, 0.2528, 0.3433], ["O", 0.7034, 0.7572, 0.8766], ["O", 0.4015, 0.1779, 0.264], ["O", 0.5634, 0.9414, 0.8995], ["Ga", 0.6889, 0.444, 0.2238], ["O", 0.5813, 0.6856, 0.052], ["Ga", 0.2233, 0.064, 0.6852], ["Ga", 0.4082, 0.3993, 0.8307], ["O", 0.7397, 0.7567, 0.6497], ["O", 0.0289, 0.0148, 0.998], ["O", 0.7421, 0.956, 0.4915], ["O", 0.1575, 0.1918, 0.3851]]}, "structure_after_r2scan": {"lattice_angstrom": [[11.865, -0.025, 0.066], [-0.025, 12.021, -0.023], [0.066, -0.023, 11.716]], "sites_fractional": [["Ga", 0.1516, 0.0409, 0.3724], ["Ga", 0.3453, 0.9302, 0.4547], ["Ga", 0.3399, 0.6552, 0.8943], ["Ba", 0.1366, 0.8549, 0.8713], ["Ga", 0.649, 0.6438, 0.71], ["O", 0.9451, 0.6742, 0.3724], ["O", 0.9217, 0.3788, 0.7391], ["O", 0.9645, 0.6262, 0.6582], ["O", 0.0845, 0.2616, 0.1623], ["Ga", 0.0913, 0.5644, 0.0154], ["O", 0.8987, 0.1369, 0.5903], ["Ga", 0.0757, 0.9156, 0.5679], ["O", 0.1676, 0.4456, 0.081], ["O", 0.9993, 0.4414, 0.3181], ["Ga", 0.108, 0.3996, 0.2213], ["Ga", 0.4487, 0.741, 0.6522], ["O", 0.9142, 0.8229, 0.8408], ["Ga", 0.9982, 0.6957, 0.5118], ["O", 0.7518, 0.3159, 0.2693], ["Ga", 0.9835, 0.1614, 0.223], ["O", 0.7539, 0.9838, 0.7376], ["O", 0.7875, 0.3596, 0.9577], ["O", 0.5322, 0.8812, 0.6616], ["O", 0.8872, 0.1554, 0.8605], ["O", 0.0679, 0.2969, 0.9149], ["O", 0.8051, 0.3776, 0.5226], ["Ga", 0.2542, 0.5384, 0.6673], ["O", 0.4082, 0.5184, 0.9329], ["Ga", 0.7748, 0.3953, 0.6741], ["O", 0.3954, 0.7882, 0.9531], ["O", 0.6006, 0.4249, 0.085], ["O", 0.4191, 0.5507, 0.1897], ["Ga", 0.8734, 0.0442, 0.47], ["O", 0.8742, 0.1366, 0.3405], ["O", 0.0934, 0.9773, 0.7062], ["O", 0.2212, 0.9054, 0.0735], ["O", 0.5522, 0.6359, 0.5794], ["O", 0.5184, 0.6875, 0.7903], ["Ga", 0.2039, 0.2993, 0.0236], ["Ga", 0.6853, 0.9017, 0.6206], ["O", 0.788, 0.5539, 0.2027], ["O", 0.6379, 0.1865, 0.3961], ["Ga", 0.4449, 0.4532, 0.0743], ["Ga", 0.9139, 0.3068, 0.8869], ["Ga", 0.1594, 0.3049, 0.7852], ["Ga", 0.9284, 0.5657, 0.2637], ["Ba", 0.1057, 0.797, 0.2404], ["Ba", 0.6238, 0.8904, 0.3192], ["Ga", 0.4999, 0.687, 0.184], ["O", 0.5781, 0.3441, 0.582], ["O", 0.7311, 0.2517, 0.7277], ["O", 0.4121, 0.5068, 0.4458], ["O", 0.1926, 0.5693, 0.5333], ["Ga", 0.8849, 0.758, 0.706], ["O", 0.5129, 0.1184, 0.6998], ["O", 0.253, 0.1518, 0.0491], ["Ga", 0.999, 0.5138, 0.7594], ["Ga", 0.894, 0.0744, 0.9962], ["O", 0.7647, 0.9871, 0.9892], ["O", 0.2441, 0.3958, 0.3051], ["O", 0.4346, 0.821, 0.202], ["O", 0.5723, 0.682, 0.3225], ["Ga", 0.6894, 0.3282, 0.4347], ["Ga", 0.3248, 0.5249, 0.3145], ["O", 0.0127, 0.6214, 0.1386], ["Ga", 0.555, 0.7769, 0.9242], ["Ga", 0.7742, 0.8918, 0.8678], ["O", 0.3226, 0.9884, 0.7762], ["O", 0.9806, 0.5409, 0.9087], ["O", 0.7305, 0.523, 0.7466], ["O", 0.2327, 0.0074, 0.534], ["Ga", 0.3724, 0.8887, 0.0815], ["O", 0.3905, 0.2575, 0.4663], ["Ga", 0.2517, 0.6952, 0.4698], ["O", 0.8658, 0.1629, 0.1207], ["Ga", 0.4096, 0.171, 0.0986], ["Ga", 0.1528, 0.041, 0.0842], ["O", 0.4508, 0.0223, 0.0773], ["Ga", 0.8223, 0.1231, 0.7221], ["Ga", 0.7447, 0.165, 0.2446], ["O", 0.3678, 0.786, 0.5203], ["O", 0.9425, 0.8279, 0.5812], ["Ga", 0.4358, 0.3846, 0.5409], ["O", 0.4769, 0.004, 0.4345], ["Ga", 0.477, 0.9906, 0.7723], ["Ba", 0.0179, 0.3113, 0.5146], ["O", 0.1947, 0.6544, 0.9474], ["Ga", 0.5787, 0.2482, 0.7094], ["O", 0.3122, 0.6679, 0.7324], ["Ga", 0.6089, 0.0376, 0.0336], ["O", 0.1395, 0.4522, 0.7296], ["O", 0.2826, 0.3171, 0.8767], ["O", 0.1288, 0.7841, 0.4925], ["O", 0.2547, 0.6567, 0.3197], ["Ga", 0.49, 0.1486, 0.3954], ["O", 0.3699, 0.4317, 0.6793], ["O", 0.5462, 0.3403, 0.8388], ["Ga", 0.5542, 0.5815, 0.4322], ["O", 0.6206, 0.4551, 0.3699], ["O", 0.175, 0.2084, 0.6709], ["O", 0.0766, 0.038, 0.2244], ["O", 0.3695, 0.3227, 0.0826], ["Ga", 0.6416, 0.3156, 0.97], ["O", 0.5703, 0.189, 0.0178], ["O", 0.2543, 0.9347, 0.3293], ["Ba", 0.7788, 0.5892, 0.9862], ["O", 0.018, 0.9871, 0.4415], ["O", 0.6584, 0.0531, 0.1875], ["Ga", 0.2903, 0.2547, 0.3428], ["O", 0.7035, 0.7586, 0.8741], ["O", 0.4018, 0.1785, 0.2626], ["O", 0.5643, 0.9415, 0.8998], ["Ga", 0.6874, 0.4439, 0.2224], ["O", 0.5854, 0.6918, 0.0552], ["Ga", 0.2232, 0.0634, 0.6842], ["Ga", 0.4043, 0.3984, 0.8321], ["O", 0.7397, 0.7557, 0.6466], ["O", 0.0313, 0.0117, 0.9936], ["O", 0.7456, 0.958, 0.4885], ["O", 0.1573, 0.1924, 0.3841]]}, "run_times": ["r²SCAN and HSE06 on the channel's crystal in our DFT code (8 atoms): 8 s on 16 vCPUs (Intel Xeon).", "melt, quench and vibrations of the glass with PET-MAD, 6 runs (120 atoms): 2,354 to 5,674 s each on 4 vCPUs (AMD EPYC).", "r²SCAN relaxation of the glass in our DFT code, 6 runs (120 atoms): 189 to 920 s each on 16 vCPUs (AMD EPYC, Intel Xeon).", "levels of the glass in our DFT code, once with HSE06 and twice with dielectric-dependent PBE0, 6 runs (120 atoms): 683 to 1,660 s each on 16 vCPUs (Intel Xeon).", "melt and quench of the insulator on the channel with PET-MAD, 10 runs (295 atoms): 1,328 to 2,209 s each on 16 vCPUs (AMD EPYC).", "r²SCAN relaxation of the stack in our DFT code, 10 runs (391 atoms): 235 to 447 s each on 16 vCPUs (Intel Xeon)."]}